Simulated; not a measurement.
{"series": "AlH(CH3)2Cl* + RuCl3* → Al(CH3)2Cl* + RuHCl3*, on the clean faces of conductors", "what_changes": "the face", "about": "These values are gathered from the members' own records, and the series may have further members that aren't given here. A pair of members is compared in the methods that have both. The methods disagree on it if two put it in opposite orders, each by more than any stated margin, and it's otherwise too close to tell if one is within that margin. Signs are counted likewise. A percentage is null where the mean size is within the margin. Agreement between methods doesn't show that they're right.", "quantities": [{"quantity": "the reaction's energy, in eV", "methods_and_checks": ["Plane-wave PAW DFT. rev-vdW-DF2 made the structures and vibrations, from starts that learned potentials proposed, and r²SCAN+rVV10, optB88-vdW and RPBE are single points on those structures. optB88-vdW is close kin to rev-vdW-DF2, so their agreement shows little, and RPBE has no dispersion, so it binds large fragments too weakly. A star marks what is adsorbed. Each fragment is alone in its cell on a clean face, where a film that grows is crowded and rough. Energies are electronic, with no zero-point energy unless they say so. Against 9 binding energies of H, O and small molecules on Ru, Rh and Ir, derived from measurements, the mean absolute error was 0.33 eV (29% of the mean size) in rev-vdW-DF2, 0.49 (43%) in r²SCAN+rVV10, 0.33 (29%) in optB88-vdW and 0.29 (25%) in RPBE. In rev-vdW-DF2, all of them were too strong. RPBE's error is mostly that of NH₃ and two alkanes, which it binds too weakly or not at all. In rev-vdW-DF2, 7 differences between them of over 0.2 eV (0.61 on average) were 25% off, and 100% had the right sign. So rev-vdW-DF2 missed our pass mark (0.2 eV and 25%, with differences under 50% off and 85% right in sign). Trends between faces are barely tested. No measured case had a halogen, a precursor or a large ligand, or was on Mo or a compound. In all 26 whole reactions that were checked against tabulated enthalpies (of metal halides, carbonyls and RuO₄), all four methods put the way from the gaseous precursor to the film too far uphill, by a mean 1.6 to 1.9 eV a molecule (47% to 57% of the mean size). Their spread doesn't show this error, and how it's shared among the steps is unknown."], "members": [{"member": "RuAl(100)", "note": "RuCl3* is 0.34 eV higher in rev-vdW-DF2 in the lowest pose found with no bond past the usual limit.", "rev-vdW-DF2": -0.47, "r²SCAN+rVV10": -0.67, "optB88-vdW": -0.44, "RPBE": -0.48}, {"member": "RuAl(110)", "rev-vdW-DF2": -0.66, "r²SCAN+rVV10": -0.58, "optB88-vdW": -0.76, "RPBE": -0.87}], "agreement": {"margin": 0.05, "all methods but RPBE": {"on_each_member's_sign": {"agree": 2, "disagree": 0}, "on_each_pair's_order": {"agree": 0, "disagree": 1}}, "all methods": {"on_each_member's_sign": {"agree": 2, "disagree": 0}, "on_each_pair's_order": {"agree": 0, "disagree": 1}}, "r²SCAN+rVV10 against rev-vdW-DF2": {"on_each_member's_sign": {"agree": 2, "disagree": 0}, "on_each_pair's_order": {"agree": 0, "disagree": 1}, "mean_difference": -0.06, "mean_absolute_difference_as_percent_of_the_mean_size": 24.8, "mean_absolute_difference_in_changes_between_members_as_percent_of_their_mean_size": 147.4}, "optB88-vdW against rev-vdW-DF2": {"on_each_member's_sign": {"agree": 2, "disagree": 0}, "on_each_pair's_order": {"agree": 1, "disagree": 0}, "mean_difference": -0.035, "mean_absolute_difference_as_percent_of_the_mean_size": 11.5, "mean_absolute_difference_in_changes_between_members_as_percent_of_their_mean_size": 68.4}, "RPBE against rev-vdW-DF2": {"on_each_member's_sign": {"agree": 2, "disagree": 0}, "on_each_pair's_order": {"agree": 1, "disagree": 0}, "mean_difference": -0.11, "mean_absolute_difference_as_percent_of_the_mean_size": 19.5, "mean_absolute_difference_in_changes_between_members_as_percent_of_their_mean_size": 105.3}}}, {"quantity": "the barrier, as the rise from the reactants to the highest of them, the top and the products, in eV", "methods_and_checks": ["Plane-wave PAW DFT. rev-vdW-DF2 made the structures and vibrations, from starts that learned potentials proposed, and r²SCAN+rVV10, optB88-vdW and RPBE are single points on those structures. optB88-vdW is close kin to rev-vdW-DF2, so their agreement shows little, and RPBE has no dispersion, so it binds large fragments too weakly. A star marks what is adsorbed. Each fragment is alone in its cell on a clean face, where a film that grows is crowded and rough. Energies are electronic, with no zero-point energy unless they say so. Against 15 barriers of small molecules on Ru, Rh, Ir and NiAl, derived from measurements (three are those of functionals that match molecular beams, one of them RPBE), the mean absolute error was 0.41 eV (46% of the mean size) in rev-vdW-DF2, 0.50 (55%) in r²SCAN+rVV10, 0.35 (39%) in optB88-vdW and 0.16 (18%) in RPBE. On average rev-vdW-DF2 put the 7 from the gas 0.56 eV (77%) too low, the 5 splittings on the surface 0.29 eV (31%) too low and the 3 recombinations 0.28 eV (22%) too high. In rev-vdW-DF2, 29 differences between them of over 0.2 eV (0.87 on average) were 58% off, and 86% had the right sign. So rev-vdW-DF2 missed our pass mark (0.2 eV and 25%, with differences under 50% off and 85% right in sign). RPBE met it. Trends between faces are barely tested. No measured case had a halogen, a precursor or a large ligand, or was on Mo or a silicide. In all 26 whole reactions that were checked against tabulated enthalpies (of metal halides, carbonyls and RuO₄), all four methods put the way from the gaseous precursor to the film too far uphill, by a mean 1.6 to 1.9 eV a molecule (47% to 57% of the mean size). Their spread doesn't show this error, and how it's shared among the steps is unknown."], "members": [{"member": "RuAl(100)", "note": "RuCl3* is 0.34 eV higher in rev-vdW-DF2 in the lowest pose found with no bond past the usual limit. ", "rev-vdW-DF2": 0.81, "r²SCAN+rVV10": 0.61, "optB88-vdW": 0.86, "RPBE": 1.05}, {"member": "RuAl(110)", "note": "The Al–H distance is already 2.04 Å in the minimum before this saddle, which is past what counts as a bond. ", "rev-vdW-DF2": 0.0, "r²SCAN+rVV10": 0.0, "optB88-vdW": 0.0, "RPBE": 0.0}], "agreement": {"margin": 0.05, "all methods but RPBE": {"on_each_member's_sign": {"agree": 1, "disagree": 0, "too_close_to_tell": 1}, "on_each_pair's_order": {"agree": 1, "disagree": 0}}, "all methods": {"on_each_member's_sign": {"agree": 1, "disagree": 0, "too_close_to_tell": 1}, "on_each_pair's_order": {"agree": 1, "disagree": 0}}, "r²SCAN+rVV10 against rev-vdW-DF2": {"on_each_member's_sign": {"agree": 1, "disagree": 0, "too_close_to_tell": 1}, "on_each_pair's_order": {"agree": 1, "disagree": 0}, "mean_difference": -0.1, "mean_absolute_difference_as_percent_of_the_mean_size": 24.7, "mean_absolute_difference_in_changes_between_members_as_percent_of_their_mean_size": 24.7}, "optB88-vdW against rev-vdW-DF2": {"on_each_member's_sign": {"agree": 1, "disagree": 0, "too_close_to_tell": 1}, "on_each_pair's_order": {"agree": 1, "disagree": 0}, "mean_difference": 0.025, "mean_absolute_difference_as_percent_of_the_mean_size": 6.2, "mean_absolute_difference_in_changes_between_members_as_percent_of_their_mean_size": 6.2}, "RPBE against rev-vdW-DF2": {"on_each_member's_sign": {"agree": 1, "disagree": 0, "too_close_to_tell": 1}, "on_each_pair's_order": {"agree": 1, "disagree": 0}, "mean_difference": 0.12, "mean_absolute_difference_as_percent_of_the_mean_size": 29.6, "mean_absolute_difference_in_changes_between_members_as_percent_of_their_mean_size": 29.6}}}]}